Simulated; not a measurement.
{"formula": "TbS2", "space_group": "P2_1/c", "property": "vacancy", "of": {"defect": "Tb vacancy", "charge": 0}, "method": {"name": "r²SCAN supercell, relaxed in a fixed cell", "program": "our DFT code", "known_error": "In 25 pure metals the vacancy's energy was 0.3 eV from the measured one on average and up to 1.1 eV off, and five vacancies other than O's in compounds with a gap were 0.2 to 1.1 eV too low; no alloy or metallic compound was checked, and of magnetic compounds only two oxides, whose O vacancies were 0.3 and 0.9 eV too high."}, "notes": ["It is in a supercell of 72 atoms that repeats every 11.1 Å.", "The 4f electrons of Tb are held in the core, so a vacancy's electrons or holes can't change their number here. If they do in the real crystal, the vacancy takes less energy.", "In the compound the chemical potential of Tb is at most its element's, and wherever it is lower, the vacancy costs less by as much.", "This functional tends to spread holes that may really be localised, with a distortion and a deep level, and no starting structure was made to localise a single one.", "Only the neutral defect was calculated, though in a crystal with a gap a charged one may cost less.", "The remaining notes are on the crystal's structure and ground state.", "Tb is calculated as trivalent, with its 4f electrons held in the core, so their moment and levels are left out. Its PAW file is pslibrary's, regenerated with an added f projector that was set by agreement with VASP."], "caution": "Some of these results are doubtful; see the notes after them.", "values": {"formation_energy_with_its_atom_put_in_its_element_eV": 7.17, "the_same_with_no_atom_moved_eV": 7.79, "element_as": "hcp Tb (space group P6_3/mmc; taken without spin, though weak 5d moments would lower that metal by about 20 meV per atom in r²SCAN with 4f frozen)", "change_of_net_moment_without_4f_moments_muB": null}, "structure": {"cell": {"a": 7.911, "b": 3.918, "c": 7.863, "beta": 90.13}, "sites": [["Tb", "4e", 0.2249, 0.2116, 0.3709], ["S", "4e", 0.1315, 0.7385, 0.1256], ["S", "4e", 0.4967, 0.6604, 0.3897]], "relaxed_in": "r²SCAN", "starting_structure": "a calculated one from the Materials Project"}, "ground_state": {"method": "r²SCAN", "program": "our DFT code", "energy_above_hull_meV_per_atom": 0, "magnetic_order_without_4f_moments": "none"}, "notes_on_the_results": {"notes": ["In the unrelaxed cell, electrons or holes crowd the bands, for which our own rough estimate has taken 1.07 eV off. Without such corrections, relaxing gains 0.91 eV.", "Relaxing moves the nearest atoms: 9 S by between 0.07 Å inwards and 0.21 Å outwards.", "It has no moment in this cell, where both spins share an odd number of electrons equally, though a lone vacancy would have at least one unpaired. The crystal's gap in r²SCAN is 0.63 eV, and the vacancy leaves 3.0 holes in the valence band or near it. Electrons or holes crowd the band of so small a cell, and an estimate of that, 0.82 eV, has been taken off the energy. Even so, the vacancy's energy can lie 0.5 eV from a lone one's.", "A learned potential (PET-OMat) gave DFT its first guess. It also pushed the atoms around this vacancy to look for other minima, and the lowest that it reached in that way led DFT to a higher form. Eight further starting structures for DFT had a new bond between two of the vacancy's anions, or one anion moved into the empty site. Those gave no clearly lower form. Also relaxed: the same site from a pushed guess, 0.81 eV higher (its largest move is S's 1.88 Å and its shortest new contact is S–S at 2.09 Å); the same site from a starting structure with an anion in the empty site, 0.96 eV higher (its largest move is S's 2.10 Å and its shortest new contact is S–S at 2.13 Å); the same site from a starting structure with an anion in the empty site, 1.04 eV higher (its largest move is S's 1.52 Å and its shortest new contact is S–S at 2.25 Å); the same site from a starting structure with an anion in the empty site, 1.27 eV higher; the same site from a starting structure with an anion in the empty site, 1.43 eV higher.", "The remaining notes are on the crystal's structure and ground state.", "At its size, the gap in r²SCAN is typically 20 to 40% too narrow, by our tests, and can be under half the real one."]}, "run_times": {"this_property": ["The learned potential PET-OMat, relaxations of a supercell with a vacancy (71 atoms, 1 defect position): 33 s on 16 vCPUs (AMD EPYC).", "Our DFT code, r²SCAN relaxation in a fixed cell, 15 runs (8 k-points): from 24 s to 3.8 min (both of those: 71 atoms, 7 steps) on 16 vCPUs, summing to 22 min.", "Our DFT code, r²SCAN single point, 24 runs: from 5 s (12 atoms, 216 k-points) to 6.2 min (71 atoms, 36 k-points, spin-polarised) on 16 vCPUs, summing to 31 min.", "Our DFT code, r²SCAN single point (12 atoms, 48 k-points): 22 s on 4 vCPUs (Intel Xeon).", "Together these used 14 vCPU-hours.", "Its runs, timed or not, include those on the perfect crystal, but not any shared ones behind its element's energy."]}}